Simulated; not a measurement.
{"formula": "Hf4ZrGa", "space_group": "C2/m", "property": "Bader charges", "method": {"name": "r²SCAN, with Bader's analysis of the density", "program": "our DFT code", "known_error": "In our tests on over 100 crystals, our DFT code's and VASP's mean charges of an element differed by 0.01 e in the median, and by about 0.3 e at most, in perchlorates, where our DFT code's match a calculation with all the electrons."}, "notes": ["A Bader charge is not an oxidation state: in a salt it's usually smaller, and in an alloy it also counts how the atoms share the space.", "Our own script averages the atoms' charges, and gives any maximum of the density on a bond between two like atoms of a non-metal or metalloid to those atoms.", "Electrons between the atoms, as in an electride, count as an atom's unless the density has a maximum there.", "The values leave out spin–orbit coupling."], "values": {"mean_charges_e": {"Hf": 0.21, "Zr": 0.51, "Ga": -1.34}, "mean_basin_volumes_Å3": {"Hf": 20.9, "Zr": 18.9, "Ga": 23.2}}, "structure": {"cell": {"a": 10.08, "b": 4.196, "c": 6.349, "beta": 110.64}, "sites": [["Hf", "4i", 0.3282, 0, 0.6631], ["Hf", "4i", 0.3421, 0, 0.1799], ["Zr", "2a", 0, 0, 0], ["Ga", "2c", 0, 0, 0.5]], "relaxed_in": "r²SCAN", "starting_structure": "a calculated one from the Alexandria database"}, "ground_state": {"method": "r²SCAN", "program": "our DFT code", "energy_above_hull_meV_per_atom": 105, "magnetic_order": "none"}, "run_times": {"this_property": ["Our DFT code, r²SCAN single point with Bader charges (6 atoms, 784 k-points): 75 s on 4 vCPUs (Intel Xeon)."]}}